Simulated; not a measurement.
{"formula": "V3Mn4Ge", "space_group": "Pmmm", "property": "relaxed structure and formation energy", "method": {"name": "r²SCAN", "program": "dft", "known_error": "On magnetic metals in our tests, it missed measured formation enthalpies by 0.08 eV per atom and volumes by 2% on average. Its competing phases and elements may have used any of our builds. Put on one zero, their energies agreed within 0.13 meV per atom in nine of ten, but about one magnetic run in fifty ended in another state."}, "notes": ["A learned potential took the relaxation's first steps, and DFT finished it. No distortion of lower symmetry was looked for, except any that an order of spins or orbitals brings, so the crystal may be unstable against one.", "The hull is built from a list of measured and predicted phases of these elements, in the same method. Most of those were relaxed by a learned potential and then loosely by DFT, which in a few left the potential's cell as it was.", "In our tests the cohesive energies of 22 transition metals missed by 0.4 eV per atom on average, and a compound carries its elements' errors in proportion.", "The states at the Fermi level are averaged over about 0.1 eV.", "A label such as V1 counts that element's sites, in the structure's order.", "The formation energy is relative to bcc V, antiferromagnetic δ-Mn (lower in r²SCAN than its usual form) and diamond Ge.", "Our list of phases has no other structure of this formula, so none was compared.", "r²SCAN can give a metal moments that are too large, or that the real one lacks, and can choose the wrong order.", "r²SCAN's large moments on V or Mn made several metals' volumes over 5% too large in our tests."], "values": {"formation_energy_eV_per_atom": -0.251, "energy_above_hull_meV_per_atom": 0, "cohesive_energy_eV_per_atom": 4.1, "band_gap_eV": 0.0, "states_at_fermi_level_per_eV_per_atom": 0.31, "unenhanced_sommerfeld_coefficient_mJ_per_K2_per_mol_of_atoms": 0.72, "density_g_per_cm3": 6.72, "volume_Å3_per_atom": 13.74, "magnetic_order": "ferrimagnetic", "kind_of_order_is_decided_in_this_method": true, "net_moment_μB_per_formula_unit": 5.03, "dimensions_of_bonding": 3, "is_polar": false, "nearest_neighbours_Å": {"V–Mn": 2.57, "Mn–Ge": 2.61}, "neighbours": {"V1": "8 Mn (4 at 2.59 and 4 at 2.61 Å) and 6 V (4 at 3.01 and 2 at 3.11 Å)", "V2": "8 Mn (2 at 2.57, 4 at 2.61 and 2 at 2.66 Å), 2 Ge at 2.93 Å and 4 V (2 at 3.01 and 2 at 3.11 Å)", "Mn1": "8 V (4 at 2.61 and 4 at 2.66 Å) and 4 Mn at 2.95 Å", "Mn2": "4 V at 2.57 Å, 4 Ge at 2.61 Å and 4 Mn at 2.99 Å", "Mn3": "6 V (2 at 2.59 and 4 at 2.61 Å), 2 Ge at 2.64 Å and 4 Mn (2 at 2.95 and 2 at 2.99 Å)", "Ge": "8 Mn (4 at 2.61 and 4 at 2.64 Å) and 4 V at 2.93 Å"}, "shortest_distances_of_other_pairs_Å": {"Ge–Ge": 3.11}, "lowest_mixture_of_other_formulas": [{"formula": "V5Mn6Ge", "space_group": "Cmmm", "share_of_atoms": 0.818, "formation_energy_eV_per_atom": -0.252, "structure_is_from": "Alexandria"}, {"formula": "Mn5Ge2", "space_group": "Ibam", "share_of_atoms": 0.127, "formation_energy_eV_per_atom": -0.169, "structure_is_from": "the Materials Project"}, {"formula": "V5Ge3", "space_group": "I4/mcm", "share_of_atoms": 0.054, "formation_energy_eV_per_atom": -0.422, "structure_is_from": "the Materials Project"}], "energy_above_that_mixture_meV_per_atom": -1}, "structure": {"cell": {"a": 3.114, "b": 4.195, "c": 8.416}, "sites": [["V", "1a", 0, 0, 0], ["V", "2r", 0, 0.5, 0.2568], ["Mn", "1f", 0.5, 0.5, 0], ["Mn", "1h", 0.5, 0.5, 0.5], ["Mn", "2s", 0.5, 0, 0.2464], ["Ge", "1c", 0, 0, 0.5]], "relaxed_in": "r²SCAN", "before_relaxation": {"source": "a calculated one from the Alexandria database", "space_group": "Pmmm", "cell": {"a": 2.911, "b": 4.041, "c": 8.115}, "sites": [["V", "1a", 0, 0, 0], ["V", "2r", 0, 0.5, 0.2536], ["Mn", "1f", 0.5, 0.5, 0], ["Mn", "1h", 0.5, 0.5, 0.5], ["Mn", "2s", 0.5, 0, 0.2442], ["Ge", "1c", 0, 0, 0.5]]}}, "run_times": {"relaxation_and_ground_state": ["The learned potential PET-OMat, first guess at the structure, which DFT may not use (8 atoms): 9 s on 4 vCPUs (AMD EPYC).", "r²SCAN single point (8 atoms, 96 k-points, spin-polarised): 2.1 min on 4 vCPUs (AMD EPYC).", "r²SCAN relaxation, 5 runs (8 atoms, spin-polarised): from 11 s (378 k-points, 3 steps) to 36 s (378 k-points, 14 steps) on 16 vCPUs (AMD EPYC), summing to 98 s.", "r²SCAN single point, 28 runs (8 atoms, spin-polarised, light settings): from 15 s to 68 s (both of those: 420 k-points) on 4 vCPUs (AMD EPYC), summing to 16 min.", "r²SCAN single point, 23 runs (spin-polarised): from 12 s (16 atoms, 210 k-points, light settings) to 95 s (16 atoms, 240 k-points, light settings) on 16 vCPUs, summing to 13 min.", "r²SCAN single point with band energies (8 atoms, 792 k-points, bands at 342 k-points, spin-polarised): 21 s on 16 vCPUs (AMD EPYC).", "Together these used 5.2 vCPU-hours."]}}